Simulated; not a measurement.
{"formula": "TiNb2Te2Se4", "space_group": "Cm", "property": "electric field gradients and quadrupole couplings", "method": {"name": "r²SCAN+rVV10", "program": "dft", "known_error": "In our tests on 74 crystals, none a known magnet or with a U, 83 quadrupole couplings lay typically 10% from the measured ones, but small ones can be far off, and in four salts with nearly degenerate d orbitals Fe's Mössbauer splittings were mostly 1.6 to 3 times too large."}, "notes": ["The gradients are for atoms at rest. Vzz is the tensor's principal value of largest size. A coupling is the size of eQVzz/h, for the isotope's tabulated quadrupole moment Q (Stone, IAEA, INDC(NDS)-0833, 2021). A site's number counts its element's sites in the structure's order.", "Spin–orbit coupling is left out, which can move the gradients at and beside Te. In our tests it moved some heavy elements' by next to nothing, and Bi's in Bi₂Se₃ by over half.", "The gradients are those of the magnetic state, whose order, uneven filling of the orbitals or slight distortion can give a site a gradient or an asymmetry that the structure's symmetry forbids. Where it makes a site's atoms differ, the largest is given. An NQR line leaves out the hyperfine field of that order, which would split it.", "The remaining notes are on the crystal's structure and ground state.", "r²SCAN+rVV10 can give a metal moments that are too large, or that the real one lacks, and can choose the wrong order."], "values": {"sites": {"Ti": {"Vzz_1e21_V_per_m2": -4.69, "asymmetry": 0.28, "isotope": "49Ti", "quadrupole_coupling_size_MHz": 28.0, "highest_NQR_line_MHz": 5.96}, "Nb1": {"Vzz_1e21_V_per_m2": -7.73, "asymmetry": 0.02, "Vzz_axis": "at 51° to its shortest bond (to Se)", "isotope": "93Nb", "quadrupole_coupling_size_MHz": 59.8, "highest_NQR_line_MHz": 9.97}, "Nb2": {"Vzz_1e21_V_per_m2": -7.86, "asymmetry": 0.02, "Vzz_axis": "at 51° to its shortest bond (to Se)", "isotope": "93Nb", "quadrupole_coupling_size_MHz": 60.8, "highest_NQR_line_MHz": 10.1}, "Te1": {"Vzz_1e21_V_per_m2": -15.6, "asymmetry": 0.35}, "Te2": {"Vzz_1e21_V_per_m2": -15.9, "asymmetry": 0.35}, "Se1": {"Vzz_1e21_V_per_m2": -7.21, "asymmetry": 0.01}, "Se2": {"Vzz_1e21_V_per_m2": -7.09, "asymmetry": 0.01}, "Se3": {"Vzz_1e21_V_per_m2": -6.98, "asymmetry": 0.01}, "Se4": {"Vzz_1e21_V_per_m2": -6.73, "asymmetry": 0.01}}}, "structure": {"cell": {"a": 6.148, "b": 3.535, "c": 20.114, "beta": 95.86}, "sites": [["Ti", "2a", 0, 0, 0], ["Nb", "2a", 0.2142, 0, 0.6619], ["Nb", "2a", 0.4415, 0, 0.3408], ["Te", "2a", 0.2966, 0, 0.9085], ["Te", "2a", 0.3577, 0, 0.0918], ["Se", "2a", 0.081, 0, 0.2582], ["Se", "2a", 0.1358, 0, 0.4229], ["Se", "2a", 0.5198, 0, 0.5798], ["Se", "2a", 0.5746, 0, 0.7444]], "relaxed_in": "r²SCAN+rVV10", "starting_structure": "a calculated one from the Alexandria database"}, "ground_state": {"method": "r²SCAN+rVV10", "program": "dft", "energy_above_hull_meV_per_atom": 100, "magnetic_order": "ferromagnetic"}, "notes_on_the_results": {"notes": ["By Löwdin's projections, Nb1's d orbitals hold 4.03 electrons, and dxy + dx²−y² − (dxz + dyz)/2 − dz² is −0.03, with z along the axis of Vzz; Nb2's d orbitals hold 4.03 electrons, and dxy + dx²−y² − (dxz + dyz)/2 − dz² is −0.03, with z along the axis of Vzz. These counts move charge from anions to cations, so they compare only between sites with like neighbours, and to about 0.03 electron. A positive imbalance makes Vzz more positive, but uneven p orbitals, which aren't counted, often outweigh it.", "At Ti, Te1, Te2, Se1, Se2, Se3 and Se4, a coarser mesh of k-points may change the gradient by up to a quarter, or by 0.04 × 10²¹ V/m² where it is small.", "The remaining notes are on the crystal's structure and ground state.", "The crystal's structure is within 0.1 Å of space group R3m.", "The crystal's relaxation began in space group P3m1 with 9 atoms in the primitive cell, and didn't keep that symmetry."]}, "run_times": {"this_property": ["r²SCAN+rVV10 single point with electric field gradients, 2 runs (36 atoms, spin-polarised): 6.7 min (60 k-points) and 25 min (120 k-points) on 16 vCPUs (Intel Xeon).", "r²SCAN+rVV10 single point (36 atoms, 108 k-points, spin-polarised): 15 min on 16 vCPUs (Intel Xeon).", "Together these used 12 vCPU-hours."]}}